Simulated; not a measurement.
{"formula": "TlInPuCl6", "space_group": "Pc", "property": "electric field gradients and quadrupole couplings", "method": {"name": "r²SCAN+U (U = 1 eV on Pu)", "program": "dft", "known_error": "In our tests on 74 crystals, none a known magnet or with a U, 83 quadrupole couplings lay typically 10% from the measured ones, but small ones can be far off, and in four salts with nearly degenerate d orbitals Fe's Mössbauer splittings were mostly 1.6 to 3 times too large."}, "notes": ["The gradients are for atoms at rest. Vzz is the tensor's principal value of largest size. A coupling is the size of eQVzz/h, for the isotope's tabulated quadrupole moment Q (Stone, IAEA, INDC(NDS)-0833, 2021). A site's number counts its element's sites in the structure's order.", "Spin–orbit coupling is left out, which can move the gradients at and beside Tl, In and Pu. In our tests it moved some heavy elements' by next to nothing, and Bi's in Bi₂Se₃ by over half.", "We haven't compared a gradient at Tl with measurement, so the known error doesn't cover it.", "The gradients are those of the magnetic state, whose order, uneven filling of the orbitals or slight distortion can give a site a gradient or an asymmetry that the structure's symmetry forbids. Where it makes a site's atoms differ, the largest is given. An NQR line leaves out the hyperfine field of that order, which would split it.", "The remaining notes are on the crystal's structure and ground state.", "r²SCAN+U can choose the wrong magnetic order, or give one to a crystal that really has none."], "caution": "The crystal's structure or ground state is in some doubt; see the notes after the results.", "values": {"sites": {"Tl": {"Vzz_1e21_V_per_m2": 4.3, "asymmetry": 0.37}, "In": {"Vzz_1e21_V_per_m2": -1.29, "asymmetry": 0.79, "isotope": "115In", "quadrupole_coupling_size_MHz": 24.2, "highest_NQR_line_MHz": 3.81}, "Pu": {"Vzz_1e21_V_per_m2": null}, "Cl1": {"Vzz_1e21_V_per_m2": 6.47, "asymmetry": 0.41, "Vzz_axis": "towards a neighbouring Pu", "isotope": "35Cl", "quadrupole_coupling_size_MHz": 12.8, "highest_NQR_line_MHz": 6.57}, "Cl2": {"Vzz_1e21_V_per_m2": 5.08, "asymmetry": 0.35, "Vzz_axis": "towards a neighbouring Pu", "isotope": "35Cl", "quadrupole_coupling_size_MHz": 10.0, "highest_NQR_line_MHz": 5.13}, "Cl3": {"Vzz_1e21_V_per_m2": 5.86, "asymmetry": 0.61, "Vzz_axis": "towards a neighbouring Pu", "isotope": "35Cl", "quadrupole_coupling_size_MHz": 11.6, "highest_NQR_line_MHz": 6.14}, "Cl4": {"Vzz_1e21_V_per_m2": 4.46, "asymmetry": 0.21, "Vzz_axis": "at 14° to its shortest bond (to Pu)", "isotope": "35Cl", "quadrupole_coupling_size_MHz": 8.8, "highest_NQR_line_MHz": 4.43}, "Cl5": {"Vzz_1e21_V_per_m2": 5.12, "asymmetry": 0.39, "Vzz_axis": "at 15° to its shortest bond (to Pu)", "isotope": "35Cl", "quadrupole_coupling_size_MHz": 10.1, "highest_NQR_line_MHz": 5.18}, "Cl6": {"Vzz_1e21_V_per_m2": 4.53, "asymmetry": 0.64, "Vzz_axis": "towards a neighbouring Pu", "isotope": "35Cl", "quadrupole_coupling_size_MHz": 8.95, "highest_NQR_line_MHz": 4.77}}}, "structure": {"cell": {"a": 7.32, "b": 5.755, "c": 14.553, "beta": 118.99}, "sites": [["Tl", "2a", 0, 0.0007, 0], ["In", "2a", 0.32, 0.4333, 0.8295], ["Pu", "2a", 0.6634, 0.2478, 0.1661], ["Cl", "2a", 0.0045, 0.0093, 0.2792], ["Cl", "2a", 0.3201, 0.4785, 0.049], ["Cl", "2a", 0.4311, 0.0043, 0.7178], ["Cl", "2a", 0.5472, 0.0059, 0.9944], ["Cl", "2a", 0.7765, 0.4887, 0.3368], ["Cl", "2a", 0.896, 0.4932, 0.1125]], "relaxed_in": "r²SCAN+U (U = 1 eV on Pu)", "starting_structure": "a calculated one from the Alexandria database"}, "ground_state": {"method": "r²SCAN+U", "program": "dft", "energy_above_hull_meV_per_atom": 155, "magnetic_order": "ferromagnetic", "kind_of_order_is_decided_in_this_method": false}, "notes_on_the_results": {"notes": ["In 10²¹ V/m², Vzz comes out as −27.9 (asymmetry 0.74) at Pu. That isn't given as a value, since the f shell may be partly filled, and this calculation can't be relied on for which of its orbitals are filled.", "By Löwdin's projections, Cl1's p orbital along the axis of Vzz holds 1.71 electrons, and the two across it 1.83 each on average; Cl3's p orbital along the axis of Vzz holds 1.71 electrons, and the two across it 1.82 each on average; Cl5's p orbital along the axis of Vzz holds 1.72 electrons, and the two across it 1.82 each on average. These counts move charge from anions to cations, so they compare only between sites with like neighbours, and to about 0.03 electron. In our tests an imbalance of under 0.2 electron followed the gradient poorly.", "The remaining notes are on the crystal's structure and ground state.", "The crystal's relaxation moved far from the starting structure.", "The crystal's relaxation began in space group P4_2nm with 18 atoms in the primitive cell, and didn't keep that symmetry.", "The ground state's moments on plutonium are the spins alone, without the orbital moments that spin–orbit coupling brings. The real moments on plutonium, and their order, may be quite different, or they may vanish.", "The magnetic order is undecided, since the lowest states are too close to rank with confidence.", "The electrons with a U may settle in several states, and this is the lowest that a search found in this cell. An order of f orbitals can distort a crystal far more here than it really does."]}, "run_times": {"this_property": ["r²SCAN+U single point with electric field gradients (18 atoms, 80 k-points, spin-polarised): 2.0 min on 16 vCPUs (Intel Xeon).", "r²SCAN+U single point (18 atoms, 80 k-points, spin-polarised): 63 s on 16 vCPUs (AMD EPYC).", "Together these used 49 vCPU-minutes."]}}